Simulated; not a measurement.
{"formula": "Y3Ge5", "space_group": "Fdd2", "property": "pair of antisites", "of": {"defect": "Ge and Y on each other's sites", "charge": 0}, "method": {"name": "r²SCAN supercell, relaxed in a fixed cell", "program": "dft", "known_error": "It wasn't checked against measurement; in seven tests a larger cell changed it by up to 0.34 eV, and may change it by more where the two atoms aren't neighbours or leave their sites."}, "notes": ["An element's sites are numbered in the order in which the structure lists them."], "caution": "The crystal's structure or ground state is in some doubt; see the notes after the results.", "values": {"energy_to_exchange_two_nearby_atoms_eV": null}, "structure": {"cell": {"a": 5.77, "b": 17.351, "c": 13.749}, "sites": [["Y", "8a", 0, 0, 0], ["Y", "16b", 0.0115, 0.1674, 0.5075], ["Ge", "8a", 0, 0, 0.4439], ["Ge", "16b", -0.0021, 0.1627, 0.0865], ["Ge", "16b", 0.0573, 0.1846, 0.9057]], "relaxed_in": "r²SCAN", "starting_structure": "a calculated one from the Materials Project"}, "ground_state": {"method": "r²SCAN", "program": "dft", "energy_above_hull_meV_per_atom": 0, "magnetic_order": "none"}, "notes_on_the_results": {"notes": ["Its energy isn't settled. Of the 15 atoms over 5.1 Å away, it moves 1 by more than the 0.5 Å that is allowed. The largest such move is Ge's 1.33 Å, so the supercell may be too small for it, or the crystal unstable. In a supercell of 48 atoms that repeats every 11.1 Å, the calculation gave 2.84 eV for the exchange of Ge3–Y2 (2.99 Å). A lone swap's energy in this crystal may be very different, so nothing here counts as a value. A learned potential (PET-OMat) gave DFT its first guess.", "The remaining notes are on the crystal's structure and ground state.", "Learned potentials relaxed some other structures of this formula and put them higher, and DFT didn't calculate them, so one may still be lower."]}, "run_times": {"this_property": ["The learned potential PET-OMat, relaxations of a supercell with an antisite pair, 2 runs (48 atoms): 63 s (12 defect positions) and 65 s (2 defect positions) on 16 vCPUs (AMD EPYC).", "r²SCAN relaxation in a fixed cell, 14 runs (48 atoms, 16 k-points): from 56 s (6 steps) to 4.2 min (29 steps) on 16 vCPUs (AMD EPYC), summing to 28 min.", "r²SCAN single point, 7 runs: from 2.1 min (16 atoms, 576 k-points) to 6.4 min (48 atoms, 192 k-points) on 16 vCPUs, summing to 30 min.", "r²SCAN single point (16 atoms, 48 k-points): 21 s on 4 vCPUs (AMD EPYC).", "Together these used 16 vCPU-hours.", "Its runs, timed or not, include those on the perfect crystal."]}}